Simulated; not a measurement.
{"formula": "Cs2K3AuP2", "space_group": "P6_3/mmc", "property": "relaxed structure and formation energy", "method": {"name": "r²SCAN+rVV10", "program": "dft"}, "notes": ["A learned potential took the relaxation's first steps, and DFT finished it. No distortion of lower symmetry was looked for, except any that an order of spins or orbitals brings, so the crystal may be unstable against one.", "The values with spin–orbit coupling rest on a further run, with no atom moved. All the others leave it out.", "The hull is built from a list of measured and predicted phases of these elements, in the same method. Most of those were relaxed by a learned potential and then loosely by DFT, which in a few left the potential's cell as it was.", "In our tests the cohesive energies of 22 transition metals missed by 0.4 eV per atom on average, and a compound carries its elements' errors in proportion.", "A label such as K1 counts that element's sites, in the structure's order.", "The formation energy is relative to bcc Cs, bcc K, fcc Au and black P (measured enthalpies usually start from red P or else from white P, which lies higher).", "Our list of phases has no other structure of this formula, so none was compared."], "caution": "Some of these results are doubtful; see the notes after them.", "structure": {"cell": {"a": 5.679, "c": 20.013}, "sites": [["Cs", "4f", "1/3", "2/3", 0.0496], ["K", "2c", "1/3", "2/3", 0.25], ["K", "4e", 0, 0, 0.1554], ["Au", "2d", "1/3", "2/3", 0.75], ["P", "4f", "1/3", "2/3", 0.6311]], "relaxed_in": "r²SCAN+rVV10", "before_relaxation": {"source": "a calculated one, made by putting other elements into a structure from the Materials Project or the Crystallography Open Database and relaxing it with the learned potential PET-OMat", "space_group": "P6_3/mmc", "cell": {"a": 5.787, "c": 20.308}, "sites": [["Cs", "4f", "1/3", "2/3", 0.0509], ["K", "2c", "1/3", "2/3", 0.25], ["K", "4e", 0, 0, 0.154], ["Au", "2d", "1/3", "2/3", 0.75], ["P", "4f", "1/3", "2/3", 0.6314]]}}, "values": {"formation_energy_eV_per_atom": -0.491, "energy_above_hull_meV_per_atom": 0, "cohesive_energy_eV_per_atom": 2.39, "band_gap_eV": 0.62, "gap_is_direct": false, "least_direct_gap_eV": 0.81, "density_g_per_cm3": 3.81, "volume_Å3_per_atom": 34.94, "magnetic_order": "none", "formation_energy_with_spin_orbit_eV_per_atom": -0.493, "band_gap_with_spin_orbit_eV": 0.61, "least_direct_gap_with_spin_orbit_eV": 0.74, "dimensions_of_bonding": 3, "is_polar": false, "nearest_neighbours_Å": {"Au–P": 2.38, "K–Au": 3.28, "K–P": 3.31, "Cs–P": 3.62}, "neighbours": {"Cs": "4 P (1 at 3.62 and 3 at 3.66 Å), 3 Cs at 3.83 Å and 4 K (3 at 3.90 and 1 at 4.01 Å) [CsP₄ tetrahedron, angles 102 to 116°]", "K1": "3 Au at 3.28 Å, 6 K at 3.79 Å and 2 Cs at 4.01 Å", "K2": "3 P at 3.31 Å, 3 Au at 3.79 Å and 4 K at 3.79 Å", "Au": "2 P at 2.38 Å (180° apart) and 3 K at 3.28 Å", "P": "1 Au at 2.38 Å, 3 K at 3.31 Å and 4 Cs (1 at 3.62 and 3 at 3.66 Å) [PAuK₃Cs₄ cube]"}, "lowest_mixture_of_other_formulas": [{"formula": "K5AuP2", "space_group": "P6_3/mmc", "share_of_atoms": 0.6, "formation_energy_eV_per_atom": -0.489, "structure_is_from": "the Materials Project"}, {"formula": "Cs5AuP2", "space_group": "R-3m", "share_of_atoms": 0.4, "formation_energy_eV_per_atom": -0.494, "structure_is_from": "our own calculations"}], "energy_above_that_mixture_meV_per_atom": 0}, "notes_on_the_results": {"notes": ["With a gap as narrow as this crystal's, r²SCAN+rVV10 can put the wrong valley lowest, as it does in Ge.", "No moments survive from a start with parallel spins.", "The band gap is indirect, from M to Γ. The least direct gap lies at Γ.", "At its size, the gap in r²SCAN+rVV10 is typically 20 to 40% too narrow, by our tests, and can be under half the real one."], "on_the_method": {"known_error": "On compounds with a large volume per atom in our tests, it missed measured formation enthalpies by 0.06 eV per atom and volumes by 1.7% on average. Its competing phases and elements may have used any of our builds. Put on one zero, their energies agreed within 0.13 meV per atom in nine of ten, but about one magnetic run in fifty ended in another state."}}, "run_times": {"relaxation_and_ground_state": ["The learned potential PET-MAD, first guess at the structure, which DFT may not use (16 atoms): 11 s on 4 vCPUs (AMD EPYC).", "r²SCAN+rVV10 single point, 4 runs (16 atoms): from 18 s (50 k-points) to 29 s (96 k-points) on 4 vCPUs (Intel Xeon), summing to 95 s.", "r²SCAN+rVV10 relaxation (16 atoms, 50 k-points, 6 steps): 9 s on 16 vCPUs (AMD EPYC).", "r²SCAN+rVV10 single point with band energies, 2 runs (16 atoms, 72 k-points): 20 s (bands at 8 k-points) and 22 s (bands at 47 k-points) on 16 vCPUs (Intel Xeon).", "r²SCAN+rVV10+SOC single point with band energies (16 atoms, 50 k-points, bands at 10 k-points): 16 s on 16 vCPUs (AMD EPYC).", "Together these used 25 vCPU-minutes."]}}